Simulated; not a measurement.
{"formula": "Ce2Br3Cl2", "space_group": "C2/m", "property": "effective masses", "method": {"name": "r²SCAN+U without spin–orbit coupling or phonons, as the bare bands' conductivity masses, averaged over each edge's carriers at 300 K", "program": "The DFT code and BoltzTraP2 26.3.1", "known_error": "Our tests don't cover masses that fail their checks, or that are from a gap under 0.1 eV."}, "notes": ["Values are capped at 50 mₑ. A heavier mass is only rough, and the interpolation's noise can make it far too light.", "These masses can depend strongly on the U, and with the same U two codes differed by a quarter in one of our tests. Real carriers in such a crystal may hop as small polarons, which are left out.", "The remaining notes are on the crystal's structure and ground state.", "In our tests on UO₂, CeO₂ and CeF₃, the gap in r²SCAN+U was about 1 to 3 eV too narrow (against the measured gaps in Chen and Kaltsoyannis, J. Phys. Chem. C 126, 11426, 2022; Lukens et al., Chemical Science, 2023; and Itoh et al., Journal of Luminescence, 2009).", "r²SCAN+U can choose the wrong magnetic order, or give one to a crystal that really has none."], "caution": "Some of these results are doubtful; see the notes after them.", "values": {"electron_mass_mₑ": null, "hole_mass_mₑ": null}, "structure": {"cell": {"a": 12.964, "b": 4.267, "c": 8.137, "beta": 107.89}, "sites": [["Ce", "4i", 0.3225, 0, 0.7927], ["Br", "2a", 0, 0, 0], ["Br", "4i", 0.1293, 0, 0.4495], ["Cl", "4i", 0.3197, 0, 0.1649]], "relaxed_in": "r²SCAN+U (U = 1 eV on Ce)", "starting_structure": "a calculated one from the Alexandria database"}, "ground_state": {"method": "r²SCAN+U", "program": "dft", "energy_above_hull_meV_per_atom": 8, "magnetic_order": "antiferromagnetic"}, "notes_on_the_results": {"notes": ["Carrier masses, by BoltzTraP2 on the DFT code's bands in r²SCAN+U without spin–orbit coupling, whose gap is 0.05 eV. They are averaged over the carriers in all of a band edge's valleys at 300 K, with one relaxation time, and over magnetic domains. The figures in these notes are only a guide, and aren't given as values.", "Electrons: 37.6 mₑ at 16° from [101], 140 at 11° from [10−1] and 280 along b, with a harmonic mean of 80. Their density-of-states mass, with all bands and valleys, is 19.0 mₑ. At the edge's own wavevector, the next band of its spin lies 0.54 eV higher. Among the states within 0.1 eV of the edge, that vertical distance falls to about 0.19 eV.", "Holes: 3.59 mₑ along b, 17.2 at 5° from the normal to the bc plane and 37.1 at 5° from c, with a harmonic mean of 8.25. Their density-of-states mass, with all bands and valleys, is 9.09 mₑ. At the edge's own wavevector, the next band of its spin lies 1.09 eV lower. Among the states within 0.1 eV of the edge, that vertical distance falls to about 0.99 eV.", "The magnetic cell is twice as large as the crystal's primitive cell. That folds the bands, so the next band can be the same one, brought from another wavevector.", "With a gap under 0.1 eV the masses are unsure, since a slight error in the levels could close it, or change a light mass greatly.", "The remaining notes are on the crystal's structure and ground state.", "Against the structure on which the magnetic orders were first compared, the lowest one's relaxation strains the crystal by up to 1.3%."]}, "run_times": {"this_property": ["r²SCAN+U single point with band energies, 6 runs (14 atoms, 240 k-points, spin-polarised): from 2.2 min (bands at 309 k-points) to 8.7 min (bands at 320 k-points) on 16 vCPUs, summing to 26 min.", "BoltzTraP2, band interpolation and Boltzmann transport (14 atoms, 6 bands, 416 irreducible k-points): 6 s on 4 vCPUs (AMD EPYC).", "Together these used 6.9 vCPU-hours."]}}